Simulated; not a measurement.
{"film": "Ir", "face": "Ir(111)", "precursor": "Ir(acac)(CO)2", "co_reactants": ["B2H6"], "abbreviations": {"Hacac": "acetylacetone (enol), C5H8O2", "acac": "acetylacetonate, C5H7O2"}, "about": "A calculated cycle of thermal atomic layer deposition (ALD), in growth on one face of the film itself, so it says nothing of nucleation on another material. Its values are calculated, and use a measurement only where they say so. The precursor and the process may never have been tried, and volatility wasn't calculated. * marks an adsorbed species, (g) a gas and (s) a solid. Formulas show which atoms are joined, and no multiple bonds.", "caveat": "In rev-vdW-DF2's tests of this slab with Cl, CO and an adatom, a finer k-mesh than the energies' moved an energy of adsorption by up to 0.02 eV (1.0%), a wider cell (where the site was the same) by 0.05 eV (2.3%), and more held layers by 0.06 eV (2.9%), where the percentages are of those energies' mean size.", "series": ["Thermal ALD on Ir(111) with B2H6, in which the metal's precursor changes", "Thermal ALD on Ir(111) from Ir(acac)(CO)2, in which the co-reactant changes", "Thermal ALD from Ir(acac)(CO)2 and B2H6, in which the film or its face changes"], "conditions": "Ir(acac)(CO)2 at 10 Pa for 2 s, then B2H6 at 100 Pa for 10 s, each followed by 5 s in vacuum. Single BH3 units are in equilibrium with larger molecules, which are taken to land as such units with no barrier.", "method": {"slab": "The slab was cut from the crystal at rev-vdW-DF2's lattice (a = 3.859 Å), and is 11.1 Å thick, with its lowest 67% of atoms held.", "dft": "Plane-wave PAW DFT in our DFT code. Each adsorbed fragment and each step was calculated alone on a slab about 11 to 14 Å wide. Learned potentials proposed poses and paths, and rev-vdW-DF2 gave the structures and the adsorbates' harmonic vibrations. r²SCAN+rVV10, optB88-vdW and RPBE are single points on those. optB88-vdW is close kin to rev-vdW-DF2, so their agreement shows little. RPBE has no dispersion, and can leave a molecule unbound on those structures, which acts as a false barrier to its landing, so its kinetics means little for bulky precursors.", "network": "The steps were listed by rule: the loss of each ligand, the scissions of small fragments, chosen transfers of H and of ligands, and the ways to volatile products. A step outside that list may be faster. A metal complex or silane that any of our cycles doses is taken only in the pose in which it lands, even where a step makes it on the face. Some have a form that is lower by 0.2 to about 2 eV, so such a step can be far too slow. A larger ligand breaks down only by the one or two routes that a rough search with the learned potential PET-MAD found easiest, and takes H in one order. That choice matters: for one Ru precursor, adding other cycles' carbon fragments cut the growth 7 to 600 times, and the precursor's own deposition thousands of times.", "rates": "Harmonic transition-state theory, on the adsorbates' own modes less a saddle's lowest, with those under 50 cm⁻¹ raised to that, and ideal gases with their full entropy. There's no tunnelling, and equivalent paths count once. Diffusion and a molecule's landing in its adsorbed state are assumed to have no barrier. An atom joins or leaves a solid, with no barrier, as a bare adatom. On a flat face a lone one usually lies well above the solid, so the last ligand may leave more easily at a real step or island. A metal atom can also do so with one of the face's O, as at a kink, and in a further run with one halogen. Either can give etching, which may or may not be real. Where DFT's layers of a compound film's own elements, or of Al or Zn, gather into islands, atoms also pass straight between those and the solids, which can speed etching as well as growth, though a step's values are a lone adatom's. Other atoms first have to leave theirs.", "simulation": "Our own mean-field rate equations, with 15 sites a nm² and nothing fitted to measurements, ran from the clean face for up to 100 cycles. Residues can go on building up for thousands, so even a growth that isn't marked as still changing may later fall, or stop. By-products never return, one with a metal, Si or B but no C or H leaves no faster than its vapour pressure in that functional allows (where it isn't also a reactant, and the calculated solids and 100 Pa of O2 can make it up; RPBE's is often many powers of ten above the others', and can give false etching), and the face keeps its structure. In a cycle, residues stay on top and block the face, and a solid that their chemical potentials favour is only noted. The precursor was also run by itself, on the steps that all its cycles on this face share, and once more with its metal's carbides, nitrides, oxides and phosphides free to grow and one atomic layer of the film within reach. Any carbon of its own can also become graphite, with no barrier, in a third such run, and in no other. In those three its own O, and its N except on a nitride, are crowded as its other fragments are. No other solid has a surface of its own, so the model can miss the growth of an oxide that ends a real window. The cycles ended sooner only where they repeated exactly, or were very slow to integrate. Any others are marked as still changing if their deposit varied by over 5% plus 0.005 atoms a nm² in the last 30, unless they swing. A swing's mean can depend on the time steps. Si or B that nothing takes up stays adsorbed, so its dose limits itself by assumption. Bare foreign adatoms that are under 1e-20 a site name no solid, unless the face also holds islands of them, or bare carbon chains.", "crowding": "A fragment's binding weakens as in DFT's layers of it, or of one with the same two or more atoms other than H, and steeply beyond the densest, which a small cell can make too sharp for a large ligand. Any other, and NH3, is raised by the layer's spreading pressure times its van der Waals footprint, and if it's volatile by at most its binding. Any attraction in DFT's layers is left out, unless single atoms gather into islands. A gas with a calculated vapour pressure counts as volatile above 1e-4 Pa, a sharp switch that can itself start or stop the growth. Only this cycle's own layers lend their curves, so another cycle on this face may crowd the same fragment differently. A molecule that may lie on top of the layer takes almost no room, so one that evaporates slowly can pile up past a layer. A metal complex's saddle is raised as its reactants are, and any other by the mean of its two sides. There are no hydrogen bonds between unlike species, so NH3 and H2O are hindered too much. In 5678 of our rev-vdW-DF2 calculations of a fragment or a saddle in a layer of another, made after this rule was chosen, the mean rise was 0.52 eV, and 0.80 eV by this rule, whose mean error was 0.50 eV (77% of the rises' mean size). 40% of those layers were of O, CO, Cl or F, and 75% on pure metals. A full layer can jam, since a step's products need their whole size in it, which can give a false lack of growth. Growth can be very sensitive to those sizes: making one residue 7% smaller cut one cycle's a hundredfold, and giving fragments that differ only in H their own sizes, in place of one, moved some onsets by over 200 K, in several functionals alike. The model also assumes that H crowds only H, that bare metal atoms crowd only each other, that a co-reactant's own O, N, halogen, Si, B, Al or Zn species crowd only each other (but for O beside a halide or oxide precursor), and that all the rest crowd each other. In DFT's layers those groups do crowd each other. The assumption stands in for a real layer's defects and for reactions on top of it, so the groups' amounts can add up to more than a real face holds. One further run has a single group. Where a layer was calculated in two cells, and its lone fragment binds more strongly in the wider one than in the narrower, that gain is left out, as is any smaller repulsion. B with one or two H or halogens and no layer of its own is assumed to be crowded as B is, since by its footprint a full layer of B could never leave."}, "checks_against_measurements": ["This model missed our pass mark against published processes (70% of each outcome right, and temperatures within 50 K, better than guessing their median and 75% in order). So did an earlier version, whose cases guided its changes. It ran at its own doses, on flat faces, and is fitted to no case, but wasn't built blind to any. Growth counted, self-limited or not, at any temperature that the paper tried, unless one foreign solid stayed favoured. The figures are rev-vdW-DF2's. Its new cases are too few for a pass. Of 6 processes that grew the metal, it grew it in 3, but all of those are just old cases with one more dose. In 6 that grew an oxide or a nitride, it grew no metal, but nothing else either. For 7 precursors, its temperatures of decomposition were a mean 219 K from the published ones (42% of the absolute temperature; +162 K with its sign), or 120 K (23%; +40 K) if their carbon can become graphite, against 85 K for guessing their median. Many of the published ones are only upper bounds, and one is disputed. On the old cases, which are no test of the changes, it grew the metal in 19 of the 24 that did (RPBE in 4, and rev-vdW-DF2 in 2 if every adsorbate crowds every other), and wrongly in 3 of the 11 that didn't. It was off by 78 K (16%; +58 K) in 18 lowest reported temperatures of growth, against 47 K for guessing, and by 267 K (50%; +255 K) in 8 of decomposition, or 126 K (24%; +37 K) with graphite, against 86 K. Temperatures outside 50 to 650 °C count as those ends, and without graphite 9 of the 15 precursors didn't decompose below 650 °C. Most of the processes that grew the metal burn the ligands of Ru, Rh or Ir, and none confirms the model's growth from a chloride, or of a silicide or an aluminide.", "Against the tabulated enthalpies of 26 whole reactions of 12 precursors (halides, carbonyls and RuO₄), for each molecule of precursor, the mean absolute error was 1.57 eV (47% of the mean size) in rev-vdW-DF2, 1.59 (47%) in r²SCAN+rVV10, 1.94 (57%) in optB88-vdW and 1.76 (52%) in RPBE. Every one was too far uphill in every method, so the methods' spread doesn't show this error. VASP repeated three of them in all but RPBE, and was a further 0.05 to 0.36 eV uphill (2% to 13% of the error). In rev-vdW-DF2, 93 differences between them of over 0.3 eV (5.1 on average) were 15% off, and 95% had the right sign. So rev-vdW-DF2 missed our pass mark (0.5 eV and 15%). For 3 that burn two precursors' ligands, the mean absolute error was 5.53 eV (8.9% of the mean size) in rev-vdW-DF2, 4.46 (7.1%) in r²SCAN+rVV10, 5.67 (9.1%) in optB88-vdW and 4.88 (7.8%) in RPBE. So rev-vdW-DF2 missed our pass mark (the same).", "Against 15 barriers of small molecules on Ru, Rh, Ir and NiAl, derived from measurements (three are those of functionals that match molecular beams, one of them RPBE), the mean absolute error was 0.41 eV (46% of the mean size) in rev-vdW-DF2, 0.50 (55%) in r²SCAN+rVV10, 0.35 (39%) in optB88-vdW and 0.16 (18%) in RPBE. On average rev-vdW-DF2 put the 7 from the gas 0.56 eV (77%) too low, the 5 splittings on the surface 0.29 eV (31%) too low and the 3 recombinations 0.28 eV (22%) too high. In rev-vdW-DF2, 29 differences between them of over 0.2 eV (0.87 on average) were 58% off, and 86% had the right sign. So rev-vdW-DF2 missed our pass mark (0.2 eV and 25%, with differences under 50% off and 85% right in sign). RPBE met it. Trends between faces are barely tested. No measured case had a halogen, a precursor or a large ligand, or was on Mo or a silicide.", "Against 9 binding energies of H, O and small molecules on Ru, Rh and Ir, derived from measurements, the mean absolute error was 0.33 eV (29% of the mean size) in rev-vdW-DF2, 0.49 (43%) in r²SCAN+rVV10, 0.33 (29%) in optB88-vdW and 0.29 (25%) in RPBE. In rev-vdW-DF2, all of them were too strong. RPBE's error is mostly that of NH₃ and two alkanes, which it binds too weakly or not at all. In rev-vdW-DF2, 7 differences between them of over 0.2 eV (0.61 on average) were 25% off, and 100% had the right sign. So rev-vdW-DF2 missed our pass mark (0.2 eV and 25%, with differences under 50% off and 85% right in sign). Trends between faces are barely tested. No measured case had a halogen, a precursor or a large ligand, or was on Mo or a compound."], "this_network": {"fragments": 58, "steps": {"with a saddle": 83, "with no saddle on their lowest proposed path": 1, "with an estimated top": 2, "left out for want of a value": 1}, "layers": 13, "left_out": ["BH2OC(CH3)(CHC(CH3)(O))* → acac* + BH2*"]}, "how_steps_are_given": "Each functional's list is the reaction energy and the barrier (electronic, in eV), and log10 of the rate constant per second at 200, 300 and 400 °C. All are for the bare face, and count from reactants that lie apart, so crowding changes them. A rate is the constant times each reactant's coverage, and a landing's is for one site at its dose's pressure. The bonds and the prefactor are rev-vdW-DF2's, and the prefactor goes with the electronic barrier at 300 °C. The lists of fastest steps rank only scissions, chosen transfers and desorption, and not additions or most other reverse steps, which may be faster.", "cycle": {"simulation": "rev-vdW-DF2's at 275 °C", "outcome": "unlimited growth, with solid B favoured", "its last cycle's balance for each Ir atom, to two figures, without traces but with side reactions, which an endless supply of gas can make huge": "Ir(acac)(CO)2(g) → Ir(s) + 1.5 C2H2(g) + 4 CO(g) + 2 H2(g)", "doubt": "For its gases to leave at 275 °C, the model's crowding has to weaken their binding: C2H2's by at least 1.0 eV. On a real face they may stay, or react in another way.", "route": "One closed route along that cycle's net flows, for one unit of Ir. Others run beside it, so its net reaction needn't be the balance. On balance this route takes up no B2H6.", "net": {"reaction": "Ir(acac)(CO)2(g) → Ir(s) + 3/2 C2H2(g) + 4 CO(g) + 2 H2(g)", "electronic energy, and free energy at 200, 300 and 400 °C with each gas at 1 bar, in eV": {"rev-vdW-DF2": [8.03, 2.69, 1.74, 0.8], "r²SCAN+rVV10": [8.64, 3.3, 2.36, 1.42], "optB88-vdW": [7.86, 2.52, 1.58, 0.63], "RPBE": [7.3, 1.96, 1.02, 0.08]}, "agreement": "The functionals agree on the sign at 300 °C, where they differ by up to 1.34 eV, or 80% of its mean size.", "by_other_methods": {"about": "Enthalpy at 298 K, partly from measurement. The gases and the solid's free atoms are in each method, in Gaussians, with rev-vdW-DF2's vibrations. The atoms condense by their elements' measured enthalpies of sublimation (CRC Handbook, 2000), and a compound forms from its elements in rev-vdW-DF2. It has no spin–orbit coupling, whose lowering of a heavy atom would put deposition further downhill. No rate or simulation uses it. Against the tabulated enthalpies of 12 reductions of gaseous halides and oxides by H₂, the mean absolute error was 0.46 eV (20% of the mean size) in ωB97M-V, 0.55 (23%) in ωB97M(2) and 0.35 (15%) in CCSD(T). So ωB97M-V missed our pass mark (0.5 eV and 15%). On the 26 reactions by which the slabs' methods were checked, the mean absolute error was 0.72 eV (21% of the mean size) in ωB97M-V, 0.85 (25%) in ωB97M(2) and 0.32 (9.4%) in CCSD(T). On the 3 that burn ligands, the mean absolute error was 1.68 eV (2.7% of the mean size) in ωB97M-V, 1.68 (2.7%) in ωB97M(2) and 0.32 (2.1%) in CCSD(T) (on the 1 that gave a value). No scored case had Rh or Ir.", "enthalpy_at_25_°C_eV": {"CCSD(T)": 5.97, "ωB97M-V": 5.99, "ωB97M(2)": 6.64}}}, "doses": [{"dose": "Ir(acac)(CO)2", "sum": "Ir(acac)(CO)2(g) → Ir(s) + CH3C(C)O* + 1/2 C2H2(g) + 3 CO(g) + 3/2 H2(g)", "steps": [{"step": "Ir(acac)(CO)2(g) → Ir(acac)(CO)2*", "rev-vdW-DF2": [-2.99, 0.0, 3.6, 3.6, 3.6], "r²SCAN+rVV10": [-3.57, 0.0, 3.6, 3.6, 3.6], "optB88-vdW": [-3.0, 0.0, 3.6, 3.6, 3.6], "RPBE": [-0.96, 0.0, 3.6, 3.6, 3.6]}, {"step": "Ir(acac)(CO)2* → Ir(acac)(CO)* + CO*", "rev-vdW-DF2": [-0.07, 0.42, 7.6, 8.3, 8.8], "r²SCAN+rVV10": [-0.07, 0.35, 8.3, 8.9, 9.4], "optB88-vdW": [-0.08, 0.45, 7.3, 8.1, 8.6], "RPBE": [-0.33, 0.79, 3.7, 5.1, 6.1], "bonds_at_the_saddle": "Ir–C 2.91 Å", "log10_prefactor": 12.0}, {"step": "Ir(acac)(CO)* → Ir(acac)* + CO*", "rev-vdW-DF2": [-0.04, 0.33, 8.7, 9.2, 9.6], "r²SCAN+rVV10": [-0.18, 0.22, 9.8, 10.1, 10.4], "optB88-vdW": [0.06, 0.34, 8.5, 9.1, 9.5], "RPBE": [0.39, 0.83, 3.3, 4.8, 5.9], "bonds_at_the_saddle": "Ir–C 2.63 Å", "log10_prefactor": 12.1}, {"step": "Ir(acac)* → Ir(CH3C(O)CC(CH3)O)* + H*", "rev-vdW-DF2": [-0.18, 0.9, 5.1, 6.5, 7.6], "r²SCAN+rVV10": [-0.25, 0.91, 4.9, 6.4, 7.5], "optB88-vdW": [-0.1, 0.95, 4.4, 6.0, 7.2], "RPBE": [0.08, 1.09, 3.0, 4.9, 6.1], "bonds_at_the_saddle": "C–H 1.50 Å", "log10_prefactor": 14.4}, {"step": "Ir(CH3C(O)CC(CH3)O)* → Ir* + CH3C(O)CC(CH3)O*", "rev-vdW-DF2": [0.32, 0.93, 3.7, 5.5, 6.7], "r²SCAN+rVV10": [0.33, 0.97, 3.3, 5.1, 6.4], "optB88-vdW": [0.27, 0.83, 4.8, 6.3, 7.4], "RPBE": [0.18, 0.78, 5.3, 6.7, 7.8], "bonds_at_the_saddle": "Ir–O 2.68 Å", "log10_prefactor": 13.6}, {"step": "CH3C(O)CC(CH3)O* → CH3C(C)O* + CH3CO*", "rev-vdW-DF2": [-0.19, 0.73, 5.0, 6.3, 7.1], "r²SCAN+rVV10": [-0.17, 0.74, 4.9, 6.2, 7.1], "optB88-vdW": [-0.17, 0.83, 4.0, 5.4, 6.4], "RPBE": [-0.48, 0.88, 3.5, 5.0, 6.0], "bonds_at_the_saddle": "C–C 1.90 Å", "log10_prefactor": 12.7}, {"step": "CH3CO* → CH2CO* + H*", "rev-vdW-DF2": [0.23, 0.95, 3.2, 4.7, 5.8], "r²SCAN+rVV10": [0.11, 0.88, 3.9, 5.4, 6.4], "optB88-vdW": [0.33, 1.08, 1.8, 3.5, 4.8], "RPBE": [0.49, 1.19, 0.6, 2.6, 4.0], "bonds_at_the_saddle": "C–H 1.48 Å", "log10_prefactor": 13.1}, {"step": "CH2CO* → CHCO* + H*", "rev-vdW-DF2": [-0.23, 0.38, 10.8, 11.3, 11.7], "r²SCAN+rVV10": [-0.17, 0.45, 10.1, 10.7, 11.2], "optB88-vdW": [-0.22, 0.42, 10.3, 10.9, 11.4], "RPBE": [-0.35, 0.26, 12.1, 12.4, 12.6], "bonds_at_the_saddle": "C–H 1.43 Å", "log10_prefactor": 14.7}, {"step": "CHCO* → CO* + CH*", "rev-vdW-DF2": [-1.31, 0.41, 9.4, 10.1, 10.6], "r²SCAN+rVV10": [-1.49, 0.37, 9.9, 10.5, 10.9], "optB88-vdW": [-1.3, 0.44, 9.2, 9.9, 10.4], "RPBE": [-1.37, 0.39, 9.6, 10.3, 10.8], "bonds_at_the_saddle": "C–C 1.66 Å", "log10_prefactor": 13.7}, {"step": "CO* → CO(g)", "times": "3", "rev-vdW-DF2": [2.18, 2.18, -6.5, -2.7, 0.0], "r²SCAN+rVV10": [2.43, 2.43, -9.2, -4.8, -1.8], "optB88-vdW": [2.13, 2.13, -6.0, -2.3, 0.4], "RPBE": [1.8, 1.8, -2.5, 0.7, 2.9], "log10_prefactor": 16.5}, {"step": "2 CH* → C2H2*", "times": "1/2", "rev-vdW-DF2": [0.63, 1.26, -0.6, 1.8, 3.5], "r²SCAN+rVV10": [0.71, 1.31, -1.2, 1.3, 3.0], "optB88-vdW": [0.56, 1.23, -0.3, 2.0, 3.6], "RPBE": [0.58, 1.23, -0.3, 2.0, 3.6], "bonds_at_the_saddle": "C–C 2.33 Å", "log10_prefactor": 12.9}, {"step": "C2H2* → C2H2(g)", "times": "1/2", "rev-vdW-DF2": [3.06, 3.06, -14.7, -9.2, -5.3], "r²SCAN+rVV10": [3.38, 3.38, -18.1, -12.0, -7.7], "optB88-vdW": [2.89, 2.89, -13.0, -7.7, -4.0], "RPBE": [2.31, 2.31, -6.8, -2.6, 0.3], "log10_prefactor": 17.7}, {"step": "2 H* → H2*", "times": "3/2", "rev-vdW-DF2": [0.96, 1.01, 4.0, 6.0, 7.3], "r²SCAN+rVV10": [1.18, 1.19, 2.2, 4.4, 6.0], "optB88-vdW": [0.88, 0.95, 4.7, 6.5, 7.8], "RPBE": [0.77, 0.93, 4.9, 6.7, 7.9], "bonds_at_the_saddle": "H–H 0.76 Å", "log10_prefactor": 14.9}, {"step": "H2* → H2(g)", "times": "3/2", "rev-vdW-DF2": [0.05, 0.05, 11.1, 11.0, 11.0], "r²SCAN+rVV10": [0.06, 0.06, 11.0, 10.9, 10.9], "optB88-vdW": [0.06, 0.06, 11.0, 10.9, 10.9], "RPBE": [-0.02, 0.0, 11.8, 11.6, 11.5], "log10_prefactor": 11.4}, {"step": "Ir* → Ir(s)", "reaction_energy_eV": {"rev-vdW-DF2": -1.83, "r²SCAN+rVV10": -1.93, "optB88-vdW": -1.73, "RPBE": -1.72}}]}, {"dose": "B2H6", "sum": "CH3C(C)O* → C2H2(g) + CO(g) + 1/2 H2(g)", "steps": [{"step": "CH3C(C)O* → CH3CO* + C*", "rev-vdW-DF2": [-0.16, 0.63, 5.1, 6.3, 7.0], "r²SCAN+rVV10": [-0.36, 0.52, 6.3, 7.2, 7.8], "optB88-vdW": [-0.11, 0.71, 4.3, 5.6, 6.5], "RPBE": [0.12, 0.95, 1.7, 3.4, 4.6], "bonds_at_the_saddle": "C–C 1.96 Å", "log10_prefactor": 11.8}, {"step": "CH3CO* → CH2CO* + H*", "values": "as above"}, {"step": "CH2CO* → CHCO* + H*", "values": "as above"}, {"step": "CHCO* → CO* + CH*", "values": "as above"}, {"step": "CO* → CO(g)", "values": "as above"}, {"step": "C* + H* → CH*", "rev-vdW-DF2": [-0.47, 0.63, 6.5, 7.6, 8.4], "r²SCAN+rVV10": [-0.37, 0.68, 6.0, 7.2, 8.1], "optB88-vdW": [-0.5, 0.66, 6.2, 7.3, 8.2], "RPBE": [-0.54, 0.62, 6.6, 7.7, 8.5], "bonds_at_the_saddle": "C–H 1.53 Å", "log10_prefactor": 13.2}, {"step": "2 CH* → C2H2*", "values": "as above"}, {"step": "C2H2* → C2H2(g)", "values": "as above"}, {"step": "2 H* → H2*", "times": "1/2", "values": "as above"}, {"step": "H2* → H2(g)", "times": "1/2", "values": "as above"}]}]}, "competing_reactions": {"fastest_steps_of_each_reactant_and_ligand": {"Ir(acac)(CO)2*": [{"step": "Ir(acac)(CO)2* → Ir(acac)(CO)* + CO*", "values": "as above"}, {"step": "Ir(acac)(CO)2* → Ir(CH3C(O)CC(CH3)O)(CO)2* + H*", "rev-vdW-DF2": [-0.22, 1.02, 3.0, 4.6, 5.7], "r²SCAN+rVV10": [-0.32, 0.99, 3.4, 4.9, 6.0], "optB88-vdW": [-0.03, 1.22, 0.9, 2.8, 4.2], "RPBE": [0.31, 1.53, -2.5, 0.1, 1.9], "bonds_at_the_saddle": "C–H 1.48 Å", "log10_prefactor": 13.6}, {"step": "Ir(acac)(CO)2* → Ir(CO)2* + acac*", "note": "Its top is the highest of several saddles.", "rev-vdW-DF2": [0.35, 1.16, 0.5, 2.6, 4.1], "r²SCAN+rVV10": [0.35, 1.17, 0.5, 2.6, 4.0], "optB88-vdW": [0.43, 1.21, 0.0, 2.2, 3.7], "RPBE": [0.48, 1.47, -2.7, -0.1, 1.8], "bonds_at_the_saddle": "Ir–O 2.51 Å", "log10_prefactor": 12.8}, {"step": "Ir(acac)(CO)2* → Ir(acac)(CO)2(g)", "rev-vdW-DF2": [2.99, 2.99, -12.9, -7.4, -3.6], "r²SCAN+rVV10": [3.57, 3.57, -19.0, -12.5, -7.9], "optB88-vdW": [3.0, 3.0, -13.0, -7.5, -3.7], "RPBE": [0.96, 0.96, 8.7, 10.4, 11.5], "log10_prefactor": 18.9}], "BH3*": [{"step": "BH3* → BH2* + H*", "note": "In DFT further bonds parted beyond its top.", "rev-vdW-DF2": [0.0, 0.01, 12.9, 13.0, 13.0], "r²SCAN+rVV10": [-0.03, 0.02, 12.8, 12.9, 12.9], "optB88-vdW": [0.0, 0.0, 13.0, 13.1, 13.1], "RPBE": [0.03, 0.03, 13.0, 13.1, 13.1], "bonds_at_the_saddle": "B–H 1.39 Å", "log10_prefactor": 13.1}, {"step": "BH3* → BH3(g)", "rev-vdW-DF2": [2.78, 2.78, -13.2, -8.0, -4.4], "r²SCAN+rVV10": [3.21, 3.21, -17.8, -11.8, -7.6], "optB88-vdW": [2.49, 2.49, -10.1, -5.4, -2.2], "RPBE": [2.15, 2.15, -6.5, -2.4, 0.4], "log10_prefactor": 16.5}], "acac*": [{"step": "acac* → CH3C(O)CC(CH3)O* + H*", "rev-vdW-DF2": [-0.39, 0.5, 9.4, 10.2, 10.7], "r²SCAN+rVV10": [-0.48, 0.52, 9.2, 10.0, 10.5], "optB88-vdW": [-0.36, 0.51, 9.2, 10.0, 10.6], "RPBE": [-0.46, 0.32, 11.2, 11.7, 12.0], "bonds_at_the_saddle": "C–H 1.48 Å", "log10_prefactor": 14.5}, {"step": "acac* → CH3C(CH)O* + CH3CO*", "rev-vdW-DF2": [-0.71, 0.39, 9.1, 9.8, 10.3], "r²SCAN+rVV10": [-0.8, 0.41, 9.0, 9.7, 10.2], "optB88-vdW": [-0.7, 0.37, 9.3, 10.0, 10.4], "RPBE": [-0.94, 0.36, 9.5, 10.1, 10.6], "bonds_at_the_saddle": "C–C 2.10 Å", "log10_prefactor": 13.2}], "CO*": [{"step": "CO* → CO(g)", "values": "as above"}, {"step": "CO* → C* + O*", "rev-vdW-DF2": [1.25, 3.12, -20.5, -14.8, -10.8], "r²SCAN+rVV10": [1.18, 3.24, -21.8, -15.9, -11.8], "optB88-vdW": [1.36, 3.23, -21.7, -15.8, -11.7], "RPBE": [1.66, 3.49, -24.5, -18.1, -13.6], "bonds_at_the_saddle": "C–O 1.82 Å", "log10_prefactor": 12.6}]}, "the_precursor_alone": {"about": "One dose and purge of the precursor on the clean face at 400 °C, in rev-vdW-DF2's simulation.", "gases_given_off_less_taken_up_per_nm2": {"CO(g)": 46, "H2(g)": 26, "C2H2(g)": 14, "Ir(acac)(CO)2(g)": -12, "CH2CO(g)": 0.66}, "left_on_each_nm2": {"C*": 3.1, "CH*": 1.4, "C2*": 0.85, "CHC*": 0.3}, "one_of_its_routes": "Ir(acac)(CO)2(g) → Ir(s) + 3/2 C2H2(g) + 4 CO(g) + 2 H2(g)", "steps": [{"step": "Ir(acac)(CO)2(g) → Ir(acac)(CO)2*", "values": "as above"}, {"step": "Ir(acac)(CO)2* → Ir(acac)(CO)* + CO*", "values": "as above"}, {"step": "Ir(acac)(CO)* → Ir(acac)* + CO*", "values": "as above"}, {"step": "Ir(acac)* → Ir(CH3C(O)CC(CH3)O)* + H*", "values": "as above"}, {"step": "Ir(CH3C(O)CC(CH3)O)* → Ir* + CH3C(O)CC(CH3)O*", "values": "as above"}, {"step": "CH3C(O)CC(CH3)O* → CH3C(C)O* + CH3CO*", "values": "as above"}, {"step": "CH3C(C)O* → CH3CO* + C*", "values": "as above"}, {"step": "CH3CO* → CH2CO* + H*", "times": "2", "values": "as above"}, {"step": "CH2CO* → CHCO* + H*", "times": "2", "values": "as above"}, {"step": "CHCO* → CO* + CH*", "times": "2", "values": "as above"}, {"step": "CO* → CO(g)", "times": "4", "values": "as above"}, {"step": "C* + H* → CH*", "values": "as above"}, {"step": "2 CH* → C2H2*", "times": "3/2", "values": "as above"}, {"step": "C2H2* → C2H2(g)", "times": "3/2", "values": "as above"}, {"step": "2 H* → H2*", "times": "2", "values": "as above"}, {"step": "H2* → H2(g)", "times": "2", "values": "as above"}, {"step": "Ir* → Ir(s)", "values": "as above"}]}, "by_thermodynamics": {"about": "Each reactant's most favourable overall reaction by itself or with the film, whatever its rate, among the calculated solids and this network's gases, by rev-vdW-DF2's free energy at 300 °C.", "Ir(acac)(CO)2": {"reaction": "Ir(acac)(CO)2(g) → Ir(s) + 13/4 C(s) + 2 CO2(g) + 7/4 CH4(g)", "electronic energy, and free energy at 200, 300 and 400 °C with each gas at 1 bar, in eV": {"rev-vdW-DF2": [-2.57, -4.21, -4.52, -4.82], "r²SCAN+rVV10": [-2.59, -4.23, -4.54, -4.84], "optB88-vdW": [-2.44, -4.08, -4.39, -4.69], "RPBE": [-2.17, -3.81, -4.12, -4.43]}, "agreement": "The functionals agree on the sign at 300 °C, where they differ by up to 0.42 eV, or 10% of its mean size."}, "B2H6": {"reaction": "2 Ir(s) + B2H6(g) → 2 IrB(s) + 3 H2(g)", "electronic energy, and free energy at 200, 300 and 400 °C with each gas at 1 bar, in eV": {"rev-vdW-DF2": [-0.9, -2.27, -2.48, -2.7], "r²SCAN+rVV10": [-0.87, -2.24, -2.45, -2.67], "optB88-vdW": [-0.77, -2.14, -2.35, -2.57], "RPBE": [-0.65, -2.02, -2.23, -2.45]}, "agreement": "The functionals agree on the sign at 300 °C, where they differ by up to 0.25 eV, or 11% of its mean size."}}, "decomposition_in_the_gas": {"method": "Single points in Gaussian bases in our DFT code, on PBE0-D3(BJ) structures, for the single steps that a search with the learned potential OrbMol-v2 found likeliest. Saddles have transition-state theory's rates, and bonds that break without one a ceiling, from rejoining at every collision. The rates are for 10 Pa of the vapour in 100 Pa of N2, and are forward ones alone, so less is lost where the products rejoin. Surfaces, chains and routes of several steps aren't counted, and can be far faster. Against 5 measured rates of silanes' and aluminium alkyls' eliminations at high pressure, the rates were off by a mean factor of 18.1 in ωB97M-V, 19.8 in PBE0-D3(BJ) and 86.0 in r²SCAN-D4. As free-energy barriers, in ωB97M-V, 8 differences between them of over 0.2 eV (0.68 on average) were 29% off, and 100% had the right sign. So ωB97M-V missed our pass mark (tenfold, with differences under 50% off and 85% right in sign). No transition metal's rate was checked, nor the slowing at low pressure. These rates aren't in the simulation.", "Ir(acac)(CO)2": {"fastest_at_400_°C": "Ir(acac)(CO)2 → Ir(acac)(CO) + CO", "log10 of a ceiling on the calculated channels' forward rate per second at 200, 300 and 400 °C": {"ωB97M-V": [-11.7, -6.4, -2.7], "PBE0-D3(BJ)": [-14.8, -9.0, -5.0], "r²SCAN-D4": [-15.8, -9.8, -5.7], "ωB97M(2)": [-13.8, -8.1, -4.2], "CCSD(T)": [-12.9, -7.4, -3.6]}}, "B2H6": {"fastest_at_400_°C": "BH3 → BH + H2", "doubts": ["These are the rates of the route through single BH3 alone, and neither the vapour's rate nor a ceiling on it: at 300 °C it's mostly oligomers, which may decompose far faster by themselves.", "The splitting of B2H6 isn't counted as decomposition. In ωB97M-V, under 0.1% of the formula units in 10 Pa are single BH3 at 100 °C, and 12.3% at 400 °C. The total lacks their reactions with each other, and the oligomers' own channels."], "log10 of the calculated channels' forward rate per second at 200, 300 and 400 °C": {"ωB97M-V": [-31.9, -23.5, -17.6], "PBE0-D3(BJ)": [-34.6, -25.7, -19.4], "r²SCAN-D4": [-33.9, -25.1, -19.0], "ωB97M(2)": [-32.9, -24.3, -18.2], "CCSD(T)": [-30.6, -22.4, -16.6]}}}}, "simulated_growth": {"about": "Simulated every 25 °C. Growth is the metal's atoms a nm² in the last cycle, and counts from 0.15. It's unlimited, as in chemical vapour deposition, if it's over 30 or if a dose of the precursor by itself still deposits over a quarter as much after 200 to 1,900 s of it, on the shared steps, which lack any traps or routes that this cycle's add. That deposit may then still be changing, by tenfold or more. What one reactant deposits otherwise is named at about that share, and etching is a net loss of the metal. Such rates assume an endless supply of gas. Self-limited growth needn't be saturated, since the cycle may clear the residues that stop a reactant by itself. A window is where growth is self-limited, the metal's share of the deposit is within 9 at.% of the film's, the precursor doesn't go on depositing with its residues, and no foreign solid is named. One is named only if it's favoured at the end of every dose (in unlimited growth, of the precursor's), among the elements and the incomplete set of compounds, nearly all binary, that were calculated. The face also has to hold over one atom a nm² of each of its foreign elements, even if only in whole ligands, so a solid may be favoured within a window too. Of several, the one that gains most for each of its atoms is named, though another may be more stable. All four functionals put every checked deposition from a halide, a carbonyl or RuO4 too far uphill, by about half of its enthalpy's mean size, so a lack of growth, or etching, may be false even where they agree.", "doubt": "The precursor's carbon has no sink in the model's main runs, so any that stays shuts the face, and limits the growth by assumption. A lack of deposition by the precursor alone, or a window's upper end, is therefore no sign that it's stable. In the other limit, if its carbon can also become graphite with no barrier, which may be too easy, the precursor alone first goes on depositing at 175 °C in rev-vdW-DF2. Only bare C atoms and chains become graphite, so any other fragments can jam the face, and delay that by over 100 K. Near or below the simulated amounts of B*, DFT's layers rebuild the face or react, so their saturation is unsure, and a real face may go on reacting.", "rev-vdW-DF2": {"outcomes": {"50 to 75 °C": "no growth of Ir, with solid B13C2 favoured", "100 to 250 °C": "no growth of Ir, with solid B favoured", "275 to 650 °C": "unlimited growth, with solid B favoured"}, "°C": [100, 150, 200, 250, 300, 350, 400], "Ir in a cycle": [0, 0, 0, 0.05, 0.62, 2.3, 8.7], "Ir from the precursor alone, with no sink for its carbon": [0, 0.015, 0, 0.018, 0.36, 2.4, 8.9], "Ir from the precursor alone, if its residues can form solids, and its carbon graphite, with no barrier": [0, 0.11, 1.5, 22, 220, 1600, 8200], "C left in broken ligands by its first dose": [6.7, 5.9, 7.4, 13, 13, 8.8, 6.8], "at_250_°C_where_the_cycles_give_no_growth": {"left_on_each_nm2": {"B*": 24, "CH*": 4.7, "CH3C(C)O*": 2.3, "CH2C*": 0.23}, "most_limiting_step": "C2H2* → C2H2(g), in the dose and purge of B2H6. Its barrier on the bare face is 3.06 eV. Made ten times faster both ways, it raises the growth a few cycles later from 0.05 to 0.13, the most of 11 tried that pile up no residue. Over the last 20 of 200 more cycles the mean growth is 0.13 with that haste, and 0.05 without."}}, "r²SCAN+rVV10": {"outcomes": {"50 to 100 °C": "no growth of Ir, with solid B13C2 favoured", "125 to 300 °C": "no growth of Ir, with solid B favoured", "325 to 450 °C": "unlimited growth, with solid B favoured", "475 to 650 °C": "unlimited growth, with solid B13C2 favoured"}, "°C": [100, 150, 200, 250, 300, 350, 400], "Ir in a cycle": [0, 0.011, 0, 0.0092, 0.15, 0.98, 7.4], "Ir from the precursor alone, with no sink for its carbon": [0, 0.0058, 0, 0, 0.11, 0.95, 7.5], "Ir from the precursor alone, if its residues can form solids, and its carbon graphite, with no barrier": [0, 0.021, 0.37, 4.4, 47, 370, 2200], "C left in broken ligands by its first dose": [7.5, 6.3, 5.0, 8.2, 10, 9.7, 8.7], "at_300_°C_where_the_cycles_give_no_growth": {"left_on_each_nm2": {"B*": 24, "CH*": 8.2, "CHC*": 0.46, "CH2C*": 0.22}, "most_limiting_step": "C2H2* → C2H2(g), in the dose and purge of Ir(acac)(CO)2. Its barrier on the bare face is 3.38 eV. Made ten times faster both ways, it raises the growth a few cycles later from 0.15 to 0.33, the most of 14 tried that pile up no residue. Over the last 20 of 200 more cycles the mean growth is 0.33 with that haste, and 0.15 without."}}, "optB88-vdW": {"outcomes": {"50 °C": "no growth of Ir, with solid B13C2 favoured", "75 to 275 °C": "no growth of Ir, with solid B favoured", "300 to 400 °C": "unlimited growth, with solid B favoured", "425 to 650 °C": "unlimited growth, with solid B13C2 favoured"}, "°C": [100, 150, 200, 250, 300, 350, 400], "Ir in a cycle": [0, 0, 0, 0.028, 0.56, 3.0, 8.2], "Ir from the precursor alone, with no sink for its carbon": [0, 0.008, 0, 0.0073, 0.21, 1.9, 8.3], "Ir from the precursor alone, if its residues can form solids, and its carbon graphite, with no barrier": [0, 0.12, 2.1, 33, 340, 2400, 12000], "C left in broken ligands by its first dose": [7.3, 6.3, 11, 16, 16, 12, 5.7], "at_275_°C_where_the_cycles_give_no_growth": {"left_on_each_nm2": {"B*": 24, "CH3C(C)O*": 4.9, "CH*": 0.72}, "most_limiting_step": "CH3CO* → CH2CO* + H*, in the dose and purge of B2H6. Its barrier on the bare face is 1.08 eV. Made ten times faster both ways, it raises the growth a few cycles later from 0.14 to 0.63, the most of 15 tried that pile up no residue. Over the last 20 of 200 more cycles the mean growth is 0.63 with that haste, and 0.14 without."}}, "RPBE": {"outcomes": {"50 to 650 °C": "no growth of Ir, with solid B favoured"}, "°C": [100, 150, 200, 250, 300, 350, 400], "Ir in a cycle": [0, 0, 0, 0, 0, 0, 0], "Ir from the precursor alone, with no sink for its carbon": [0, 0, 0, 0, 0, 0, 0], "Ir from the precursor alone, if its residues can form solids, and its carbon graphite, with no barrier": [0, 0.0072, 0.036, 0.32, 0.53, 0.47, 0.38], "C left in broken ligands by its first dose": [0, 0.23, 0.91, 0.76, 0.98, 0.93, 0.73], "at_400_°C_where_the_cycles_give_no_growth": {"left_on_each_nm2": {"B*": 24, "C*": 1.8}, "most_limiting_step": "The face is still slowly filling with C, of which the doses remove less than they bring."}}, "rev-vdW-DF2, if every adsorbate crowds every other": {"50 °C": "no growth of Ir, with solid B favoured", "75 to 100 °C": "no growth of Ir, with solid IrB favoured", "125 to 175 °C": "no growth of Ir, with solid B favoured", "200 to 250 °C": "no growth of Ir, with solid C favoured", "275 to 650 °C": "no growth of Ir, with solid B favoured"}}, "one_simulated_cycle": {"about": "Cycle 28 of rev-vdW-DF2's simulation at 275 °C, on each nm². Only the largest amounts are given.", "doses": [{"dose": "Ir(acac)(CO)2", "gases_given_off_less_taken_up": {"CO(g)": 0.5, "Ir(acac)(CO)2(g)": -0.2, "C2H2(g)": 0.18, "H2(g)": 0.12, "BH3(g)": 0.034}, "left_after_its_purge": {"B*": 24, "CH*": 4.9, "CH3C(C)O*": 2.1, "CH2C*": 0.26, "CHC*": 0.21, "C*": 0.055}}, {"dose": "B2H6", "gases_given_off_less_taken_up": {"CO(g)": 0.31, "H2(g)": 0.28, "C2H2(g)": 0.12, "BH3(g)": -0.034}, "left_after_its_purge": {"B*": 24, "CH*": 5.1, "CH3C(C)O*": 1.8, "CHC*": 0.28, "CH2C*": 0.25, "C*": 0.1}}]}, "simulated_window_up_to_400_°C": {"rev-vdW-DF2": "none", "r²SCAN+rVV10": "none", "optB88-vdW": "none", "RPBE": "none", "agreement": "No functional has one.", "rev-vdW-DF2, if every adsorbate crowds every other": "none", "rev-vdW-DF2, if the steps whose tops weren't found have no barrier": "none"}}